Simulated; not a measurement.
{"formula": "AgMnOSe", "space_group": "P4/nmm", "property": "altermagnetism and spin splitting", "method": {"name": "r²SCAN", "program": "dft", "known_error": "Its classing of a given order agreed with a second analysis for all 137 antiferromagnets in our tests, so it is as sure as the calculated order and structure."}, "notes": ["In the calculated order, spins are opposed in all of the Mn–Mn pairs at 2.94 Å and in none at 3.98 Å. The real crystal's pattern can be another.", "The remaining notes are on the crystal's structure and ground state.", "Without a U, r²SCAN can turn an insulating sulfide or selenide with moments into a metal, as r²SCAN did GaV₄S₈ in our tests, though most such metals had no gap in HSE06 either.", "r²SCAN can give a metal moments that are too large, or that the real one lacks, and can choose the wrong order."], "structure": {"origin_choice": 2, "cell": {"a": 3.983, "c": 9.545}, "sites": [["Ag", "2a", 0.75, 0.25, 0], ["Mn", "2c", 0.25, 0.25, 0.4551], ["O", "2b", 0.75, 0.25, 0.5], ["Se", "2c", 0.25, 0.25, 0.1873]], "relaxed_in": "r²SCAN", "starting_structure": "a calculated one from the Open Quantum Materials Database"}, "values": {"is_altermagnet": false, "largest_spin_moment_within_a_sphere_μB": 3.69}, "ground_state": {"method": "r²SCAN", "program": "dft", "energy_above_hull_meV_per_atom": 150, "magnetic_order": "antiferromagnetic"}, "notes_on_the_results": {"notes": ["It isn't an altermagnet, since an inversion takes one spin's atoms to the other's, which makes the two spins' bands the same at every k-point. None of the orders that were searched is one."]}}